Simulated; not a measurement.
{"formula": "Cu8ZnIn3", "space_group": "R3m", "property": "Bader charges", "method": {"name": "r²SCAN, with Bader's analysis of the density", "program": "our DFT code", "known_error": "In our tests on over 100 crystals, our DFT code's and VASP's mean charges of an element differed by 0.01 e in the median, and by about 0.3 e at most, in perchlorates, where our DFT code's match a calculation with all the electrons."}, "notes": ["A Bader charge is not an oxidation state: in a salt it's usually smaller, and in an alloy it also counts how the atoms share the space.", "Our own script averages the atoms' charges, and gives any maximum of the density on a bond between two like atoms of a non-metal or metalloid to those atoms.", "Electrons between the atoms, as in an electride, count as an atom's unless the density has a maximum there."], "structure": {"cell": {"a": 4.927, "c": 24.283}, "sites": [["Cu", "3a", 0, 0, 0], ["Cu", "3a", 0, 0, 0.5001], ["Cu", "9b", 0.166, 0.834, 0.0845], ["Cu", "9b", 0.1667, 0.8333, 0.5821], ["Zn", "3a", 0, 0, 0.185], ["In", "3a", 0, 0, 0.3072], ["In", "3a", 0, 0, 0.6887], ["In", "3a", 0, 0, 0.8157]], "relaxed_in": "r²SCAN", "starting_structure": "a calculated one from the Alexandria database"}, "values": {"mean_charges_e": {"Cu": -0.2, "Zn": 0.31, "In": 0.43}, "mean_basin_volumes_Å3": {"Cu": 13.0, "Zn": 13.9, "In": 17.5}}, "ground_state": {"method": "r²SCAN", "program": "our DFT code", "energy_above_hull_meV_per_atom": 42, "magnetic_order": "none"}, "run_times": {"this_property": ["Our DFT code, r²SCAN single point with Bader charges (12 atoms, 500 k-points): 58 s on 4 vCPUs (AMD EPYC)."]}}